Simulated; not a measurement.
{"material": "amorphous C₆₉H₃₁ at 1.960 g/cm³", "family": "covalent amorphous films", "design": {"base": "C", "second": "H", "second_percent": 31, "third": null, "third_percent": 0, "fourth": null, "fourth_percent": 0, "packing": 71}, "nominal_atomic_percent": {"C": 69.0, "H": 31.0}, "method": "One cell of this glass, which learned potentials quenched from the melt and DFT then relaxed. One cell's values scatter about the glass's. Springs hindered gas molecules from forming while it was hot, and where there is Si they also hinder any O from bonding to C or H. The density is an input. So fast a quench leaves far more dangling bonds than a real film has, and the composition may really crystallise or unmix. VASP then calculated the cells in r²SCAN+rVV10 at one k-point, without spin. A cell counts as relaxed if no force is over 0.15 eV/Å. A learned potential proposes how the ions follow a strain or a field, and directions in which it slides are pinned. That can leave one cell's modulus a fifth too high. The moduli are Voigt's averages, an upper bound. Neighbours are counted within 0.4 Å of the sum of their covalent radii but not across four-membered rings, and their means are over the atoms other than hydrogen. The mean bond length averages each kind of bond's median, and leaves out bonds to hydrogen. The formation energy is from the elements' crystals and molecules, whose runs had their own cutoff and k-meshes, with no correction. The electrons' responses are plain r²SCAN's. The spectrum is of independent electrons on a finer mesh, with the empty bands raised by HSE06's shift. The index is at 633 nm, from ε∞ in a finite field, with that spectrum's dispersion. A defect's absorption can pull a cell's index below √ε∞.", "check_against_measurements": {"summary": "Against measurements on deposited films, at their measured densities, this method's mean error, and its root-mean-square error in a change, were: Young's modulus 15% high and 31% (9 cases, and 4 with no value); index 31% high and 76% (10 cases, and 7 with no value); dielectric constant κ 4% low and 23% (13 cases, and 1 with no value). Over amorphous materials of all sorts, they were 1% high and 2% for 50 bond lengths, and 1% high and 13% for 53 coordination numbers. The index did no better than predicting no change. No formation energy or thermal conductivity was compared.", "properties": {"Young's modulus": {"bar": "missed, with an error in a change of 31%, against a bar of 22% and 143% for predicting no change", "least_change_taken_as_resolved": "37%"}, "dielectric constant κ": {"bar": "missed, with an error in a change of 23%, against a bar of 15% and 40% for predicting no change", "least_change_taken_as_resolved": "27%"}, "mean bond length": {"bar": "missed, with an error in a change of 2.7% among films, against a bar of 2% and 22% for predicting no change", "least_change_taken_as_resolved": "4%"}, "mean coordination number": {"bar": "missed, with an error in a change of 13% (15% among films), against a bar of 10% and 69% for predicting no change", "least_change_taken_as_resolved": "17%"}}, "failed": {"refractive index": "an error in a change of 76%, against a bar of 3.5% and 18% for predicting no change"}}, "atoms_in_the_cell": {"C": 89, "H": 40}, "density_g_per_cm3": 1.96, "youngs_modulus_gpa": 199.01, "mean_coordination": 3.303, "mean_bond_length_angstrom": 1.472, "formation_energy_ev_per_atom": 0.246, "pressure_gpa": 1.322, "bulk_modulus_gpa": 118.503, "shear_modulus_gpa": 81.554, "hse06_gap_between_levels_at_gamma_ev": 0.204, "failures": ["It gave no response to a field. Its gap in r²SCAN is under 0.25 eV, which is too narrow for a finite field."], "structure_from_the_learned_potential": {"cubic_cell_side_angstrom": 9.795, "positions_angstrom": {"C": [[8.817, 7.256, 1.602], [7.905, 8.911, 4.41], [0.446, 8.102, 5.908], [5.177, 3.963, 8.902], [8.423, 0.25, 0.545], [6.722, 9.233, 6.661], [9.202, 8.498, 3.775], [6.658, 8.162, 3.817], [4.184, 8.87, 6.847], [8.973, 8.264, 6.519], [4.826, 5.232, 5.608], [4.053, 3.821, 3.792], [1.842, 8.111, 3.91], [4.608, 7.199, 0.359], [7.877, 8.778, 5.895], [0.836, 9.115, 0.301], [3.921, 1.575, 2.244], [1.782, 3.823, 4.004], [4.118, 8.785, 8.322], [7.736, 1.226, 8.266], [8.135, 4.168, 4.536], [1.994, 6.552, 1.983], [7.541, 5.971, 9.271], [4.262, 8.075, 4.113], [4.096, 0.577, 1.33], [1.931, 7.948, 2.424], [2.859, 2.864, 8.455], [3.77, 4.669, 4.858], [7.829, 3.852, 3.055], [9.623, 6.445, 0.727], [9.019, 5.818, 9.401], [0.209, 2.413, 2.7], [7.78, 5.098, 6.86], [0.532, 8.232, 4.498], [4.946, 7.888, 8.904], [2.837, 3.297, 3.304], [1.798, 8.665, 9.077], [5.428, 8.814, 6.144], [6.188, 1.13, 2.287], [7.787, 0.669, 4.159], [8.378, 9.784, 1.843], [1.35, 1.725, 2.07], [2.846, 8.827, 6.067], [1.996, 3.9, 7.824], [2.971, 8.264, 4.664], [9.43, 3.851, 4.87], [3.008, 9.268, 9.199], [8.664, 1.842, 7.292], [1.543, 0.409, 1.224], [4.589, 5.448, 7.045], [2.296, 4.655, 5.145], [5.397, 3.268, 3.455], [9.736, 5.14, 8.408], [1.592, 3.826, 6.406], [5.551, 0.285, 1.224], [6.271, 4.619, 1.279], [0.165, 4.203, 6.139], [7.558, 6.659, 1.895], [1.275, 4.706, 8.721], [6.05, 5.604, 3.504], [6.384, 4.277, 2.753], [2.665, 2.19, 2.477], [0.927, 8.846, 1.748], [4.394, 2.804, 8.305], [6.85, 6.805, 3.11], [5.604, 4.97, 8.007], [4.843, 2.426, 6.9], [9.272, 8.62, 2.294], [5.527, 3.796, 0.419], [8.003, 1.489, 9.74], [2.984, 0.18, 0.626], [8.201, 2.565, 0.767], [1.195, 6.017, 1.007], [9.294, 9.254, 9.476], [0.517, 3.321, 3.817], [2.383, 0.498, 5.842], [5.433, 8.311, 4.748], [7.674, 1.043, 2.687], [9.176, 4.843, 7.118], [6.057, 5.338, 4.99], [5.222, 1.974, 2.758], [1.633, 8.118, 6.693], [1.787, 5.052, 0.171], [7.317, 4.877, 5.493], [6.876, 0.211, 7.892], [7.049, 5.682, 0.9], [1.375, 7.89, 8.022], [6.959, 5.368, 8.001], [8.44, 2.426, 2.315]], "H": [[9.163, 1.072, 6.698], [1.744, 2.793, 6.086], [5.894, 2.666, 6.751], [2.887, 6.003, 2.258], [4.662, 1.959, 8.942], [3.672, 7.565, 0.742], [8.146, 2.483, 6.582], [8.871, 8.276, 9.275], [9.449, 9.743, 8.526], [0.486, 7.325, 8.2], [5.839, 9.035, 1.215], [5.763, 7.519, 8.305], [5.127, 2.907, 0.869], [8.685, 1.115, 4.583], [4.268, 2.92, 6.128], [4.328, 7.742, 3.087], [2.508, 1.893, 8.102], [9.417, 2.433, 7.8], [5.891, 3.09, 4.417], [6.934, 1.04, 4.73], [2.153, 0.94, 6.803], [5.37, 7.233, 1.135], [3.172, 1.059, 5.349], [6.136, 9.747, 8.626], [3.615, 5.038, 7.33], [4.485, 6.137, 0.142], [8.468, 4.565, 2.521], [8.866, 8.122, 7.568], [2.778, 4.715, 0.443], [6.392, 8.792, 2.965], [7.352, 7.055, 9.146], [2.905, 8.365, 2.166], [8.197, 3.567, 0.373], [5.918, 0.671, 0.27], [1.895, 5.67, 5.22], [5.002, 5.789, 3.241], [4.728, 1.356, 6.765], [2.641, 2.861, 9.522], [4.476, 6.53, 7.19], [1.492, 0.535, 5.217]]}}, "structure_relaxed_by_dft": {"cubic_cell_side_angstrom": 9.795, "positions_angstrom": {"C": [[8.808, 7.265, 1.58], [7.92, 8.885, 4.427], [0.493, 8.129, 5.928], [5.169, 3.967, 8.903], [8.415, 0.245, 0.565], [6.754, 9.166, 6.692], [9.223, 8.476, 3.788], [6.684, 8.169, 3.818], [4.221, 8.879, 6.838], [9.036, 8.315, 6.543], [4.821, 5.23, 5.583], [4.03, 3.818, 3.797], [1.864, 8.12, 3.912], [4.513, 7.16, 0.348], [7.897, 8.748, 5.922], [0.854, 9.161, 0.31], [3.917, 1.545, 2.276], [1.756, 3.837, 3.99], [4.135, 8.823, 8.321], [7.685, 1.206, 8.296], [8.121, 4.195, 4.516], [1.967, 6.512, 2.02], [7.534, 5.982, 9.25], [4.279, 8.124, 4.095], [4.106, 0.54, 1.375], [1.944, 7.924, 2.431], [2.873, 2.871, 8.452], [3.743, 4.685, 4.838], [7.819, 3.852, 3.043], [9.611, 6.439, 0.738], [9.002, 5.8, 9.395], [0.196, 2.399, 2.71], [7.777, 5.165, 6.811], [0.562, 8.247, 4.501], [4.885, 7.858, 8.903], [2.815, 3.295, 3.297], [1.799, 8.715, 9.064], [5.454, 8.816, 6.139], [6.19, 1.104, 2.336], [7.825, 0.649, 4.192], [8.386, 9.768, 1.862], [1.343, 1.713, 2.078], [2.881, 8.827, 6.07], [1.981, 3.891, 7.817], [2.996, 8.266, 4.661], [9.41, 3.854, 4.865], [3.02, 9.343, 9.172], [8.53, 1.933, 7.313], [1.551, 0.404, 1.223], [4.568, 5.415, 7.021], [2.268, 4.664, 5.144], [5.382, 3.275, 3.453], [9.714, 5.141, 8.403], [1.577, 3.813, 6.39], [5.559, 0.263, 1.261], [6.258, 4.605, 1.266], [0.143, 4.204, 6.126], [7.531, 6.661, 1.867], [1.263, 4.701, 8.711], [6.021, 5.606, 3.467], [6.365, 4.279, 2.735], [2.65, 2.174, 2.494], [0.938, 8.818, 1.759], [4.407, 2.805, 8.27], [6.854, 6.807, 3.085], [5.599, 4.985, 7.998], [4.862, 2.446, 6.859], [9.279, 8.598, 2.299], [5.491, 3.788, 0.42], [7.968, 1.481, 9.767], [3.0, 0.189, 0.626], [8.204, 2.561, 0.777], [1.189, 6.02, 1.0], [9.317, 9.301, 9.485], [0.499, 3.306, 3.819], [2.474, 0.513, 5.825], [5.453, 8.339, 4.735], [7.683, 1.035, 2.717], [9.157, 4.868, 7.094], [6.032, 5.348, 4.95], [5.218, 1.96, 2.785], [1.68, 8.119, 6.708], [1.773, 5.039, 0.168], [7.32, 4.939, 5.453], [6.949, 0.088, 7.975], [7.021, 5.679, 0.88], [1.424, 7.871, 8.053], [6.94, 5.379, 7.977], [8.425, 2.413, 2.333]], "H": [[9.083, 1.224, 6.686], [1.722, 2.778, 6.066], [5.886, 2.779, 6.68], [2.855, 5.95, 2.306], [4.689, 1.953, 8.898], [3.545, 7.494, 0.68], [7.95, 2.566, 6.638], [8.927, 8.31, 9.263], [9.47, 0.017, 8.542], [0.549, 7.275, 8.23], [5.865, 9.018, 1.195], [5.675, 7.425, 8.304], [5.095, 2.888, 0.854], [8.748, 1.078, 4.594], [4.222, 2.875, 6.095], [4.339, 7.8, 3.062], [2.504, 1.882, 8.152], [9.254, 2.552, 7.837], [5.88, 3.129, 4.423], [6.993, 1.04, 4.792], [2.333, 1.015, 6.776], [5.232, 7.243, 1.164], [3.256, 1.02, 5.257], [6.407, 9.454, 8.807], [3.619, 4.944, 7.296], [4.439, 6.092, 0.128], [8.46, 4.552, 2.489], [8.953, 8.193, 7.6], [2.764, 4.701, 0.45], [6.416, 8.807, 2.974], [7.349, 7.071, 9.099], [2.919, 8.323, 2.137], [8.244, 3.567, 0.38], [5.887, 0.726, 0.32], [1.849, 5.674, 5.224], [4.984, 5.814, 3.176], [4.844, 1.367, 6.735], [2.693, 2.89, 9.529], [4.379, 6.487, 7.179], [1.544, 0.557, 5.252]]}}, "run_times": ["melt and quenches on learned NEPs in LAMMPS, and an anneal on PET-MAD-S 1.6, 6 runs (129 atoms): 4,487 to 7,180 s each on 4 vCPUs (AMD EPYC, Intel Xeon).", "r²SCAN+rVV10 relaxation in VASP, 6 runs (129 atoms): 248 to 2,047 s each on 16 vCPUs (AMD EPYC, Intel Xeon).", "a step, with no result, 4 runs: 52 to 72 s each on 16 vCPUs (AMD EPYC, Intel Xeon).", "r²SCAN+rVV10 elastic constants in VASP, 6 runs (129 atoms): 552 to 1,976 s each on 16 vCPUs (AMD EPYC, Intel Xeon).", "HSE06 levels in VASP, 4 runs (129 atoms): 66 to 571 s each on 16 vCPUs (AMD EPYC, Intel Xeon).", "r²SCAN optical spectrum in VASP, 4 runs (129 atoms): 319 to 388 s each on 16 vCPUs (AMD EPYC, Intel Xeon)."]}